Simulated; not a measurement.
{"material": "amorphous SiO₂/largely crystalline HfO₂ with an oxide layer of 50% Gd and 50% Ge", "family": "dipole layers between amorphous silica and largely crystalline hafnia", "design": {"dopant": "Ge", "codopant": "Gd", "share": 50}, "added_cations_1e14_per_cm2": {"Gd": 3.63, "Ge": 3.63}, "method": "Learned potentials made this structure. NEP89 quenched the two films, and PET-MAD relaxed them, and then, with every mass set to 25 u, melted the middle of the stack at 5000 K, held it at 3200 K for 4.5 ps, cooled it to 1400 K in 9 ps and then to 100 K, and relaxed it. r²SCAN in VASP at 420 eV (PAW, Γ point, dipole correction) then relaxed it for up to 12 steps, towards 0.12 eV/Å. Atoms tagged 0 stayed where the potentials put them, and those tagged 2 moved as one body. A threshold shift is the vacuum step of a blank, which is the same stack with a layer of HfO₂, less this stack's. The learned potential is poor for open 4f shells, so it melted Y in place of Gd, and only the DFT relaxation tells the two apart. There Gd is trivalent, with its 4f electrons held in the core, so their levels are left out of the gap. Our DFT code has no PAW file of Eu, Gd or Yb with 4f in the core, so VASP calculated these cells. The undoped ones are our DFT code's.", "check_against_measurements": "This method missed its check: for six elements, differences between mean shifts were 0.32 V off, where 0.25 was allowed and predicting no change gives 0.44. That supports a large change's direction, and not its size. The other quantities are unchecked. Measured with Gd alone, in other stacks: about −0.35 V from a cap of unknown dose, though +0.11 V without the gate's silicon overlayer (Caraveo-Frescas et al., Applied Physics Letters, 2012). No measured shift was compared for Ge.", "limits": "There is no silicon channel, gate metal or fixed charge, and the layer was put at the interface by hand. The potentials have no explicit long-range electrostatics. PET-MAD's energies favour large dipoles more than r²SCAN's do, so it probably exaggerates differences between layers. The slab's free faces can set its gap. The melt's height is fixed by an assumed volume for each oxide, which the added thickness mostly repeats.", "note": "This is one small glass. Its step scatters from glass to glass by 0.6 to 1.2 V, depending on the layer, so only the mean of many is a prediction. A state's shares are of its weight inside VASP's PAW spheres, and another division would give other shares.", "zero_of_the_shifts": "The blank only adds HfO₂ to HfO₂, which should shift nothing, yet its vacuum step lies 0.26 ± 0.05 V from that of the stack with no layer, for an unknown cause. So the zero of these shifts is unsure by about that much, and those from the blank were mostly more negative than the measured ones.", "threshold_shift_of_all_cells_V": {"mean": -0.28, "standard_error": 0.069, "cells": 125, "mean_from_the_stack_with_no_layer": -0.024}, "r2SCAN": {"vacuum_step_hafnia_less_silica_eV": -1.805, "slab_gap_eV": 3.84, "highest_filled_state_shares": {"Si": 0.01, "O": 0.97, "Hf": 0.0, "Gd": 0.02, "Ge": 0.0}, "lowest_empty_state_shares": {"Si": 0.0, "O": 0.18, "Hf": 0.72, "Gd": 0.01, "Ge": 0.08}, "threshold_shift_V": 0.564, "largest_force_left_eV_per_angstrom": 0.133, "dopants": {"Gd": {"effective_coordination_number": 5.21, "oxygen_bond_angstrom": 2.277, "share_of_its_oxygens_on_Si": 0.36, "share_of_its_oxygens_on_Hf": 0.64}, "Ge": {"effective_coordination_number": 4.16, "oxygen_bond_angstrom": 1.77, "share_of_its_oxygens_on_Si": 0.2, "share_of_its_oxygens_on_Hf": 0.6}}, "Si_O_Si_bridges": 42, "oxygens_on_one_Si": 12, "O_O_bonds": 0}, "structure_from_the_learned_potentials": {"cell_angstrom": [10.5, 10.5, 29.0], "elements": "Si Si O O O O Si Si O Si Si Si O O Si O O O O O Si Si Si O Si Si O O Si Si O Si O O O O O Si Si O O O O O O O O O O O Si O Si O O O Si O O O Si O O O O O O O O Si Si O O O O O Hf Hf Hf O O O Hf O O O O O Hf O Hf O Hf O O O O Hf O O Hf O Hf Hf Hf O O Hf Hf O Hf O O O O O Hf O O O O O Hf Hf Hf O Hf O Hf O O O O O O Hf O O O O O Hf O Hf Gd O Gd O Ge O O Ge O Gd O O O O Ge Ge O Gd O O O O", "tags": "1110111010001000001010101001111100010000111001100100101001011110011001011121111112121222212121211222122211121122221211122121211222111122222211211111111111111111111111", "positions_angstrom": [[0.758, 8.029, 10.764], [8.186, 1.068, 9.147], [1.994, 5.67, 9.466], [2.651, 1.291, 7.136], [9.968, 7.177, 10.389], [0.424, 9.414, 11.486], [8.127, 9.096, 13.338], [8.625, 1.405, 6.026], [7.884, 3.894, 13.671], [2.862, 2.906, 7.066], [1.826, 6.92, 8.419], [10.411, 3.842, 5.976], [4.136, 6.416, 12.699], [6.499, 3.457, 7.3], [7.624, 4.631, 7.344], [4.256, 3.054, 6.145], [7.015, 5.874, 6.52], [8.949, 10.359, 5.604], [8.842, 10.44, 12.679], [7.37, 8.236, 5.478], [9.934, 0.185, 11.517], [3.783, 0.12, 7.173], [2.647, 4.254, 9.909], [3.461, 9.398, 6.142], [8.498, 7.006, 11.028], [7.291, 8.768, 8.684], [8.755, 1.414, 7.669], [6.818, 3.597, 16.05], [6.527, 3.381, 12.911], [7.709, 4.127, 10.316], [0.927, 1.405, 15.086], [3.873, 4.807, 12.662], [2.096, 7.242, 5.273], [6.136, 8.044, 7.794], [7.091, 1.838, 5.54], [2.719, 4.199, 13.608], [9.135, 4.276, 6.889], [0.604, 6.722, 5.76], [6.324, 7.329, 6.33], [3.176, 3.6, 8.525], [2.838, 1.674, 12.612], [2.263, 0.638, 10.309], [8.034, 2.542, 9.875], [7.843, 4.937, 8.907], [9.776, 2.42, 5.394], [7.499, 7.865, 10.037], [1.539, 8.213, 9.347], [1.421, 3.504, 6.559], [3.222, 7.095, 7.596], [6.5, 3.799, 11.338], [3.409, 7.758, 6.118], [8.639, 8.682, 7.725], [8.254, 3.967, 15.255], [4.869, 7.239, 5.609], [3.786, 9.046, 11.242], [10.0, 7.893, 5.495], [8.78, 8.806, 6.076], [4.894, 0.734, 10.778], [7.026, 10.352, 8.932], [5.224, 4.263, 13.506], [1.81, 1.78, 11.36], [8.347, 5.395, 11.196], [1.622, 3.211, 10.606], [5.224, 0.85, 6.949], [3.758, 9.966, 8.634], [0.306, 1.476, 11.913], [3.774, 4.462, 11.069], [0.204, 5.249, 5.14], [0.657, 6.54, 7.378], [3.707, 10.377, 10.189], [5.748, 2.313, 6.428], [9.286, 0.304, 10.051], [5.648, 4.763, 18.038], [6.49, 1.044, 18.364], [7.75, 2.579, 23.855], [8.811, 9.671, 19.601], [7.183, 6.084, 18.57], [7.789, 2.411, 17.572], [4.67, 8.045, 19.741], [0.602, 7.422, 18.15], [8.97, 2.287, 19.253], [2.5, 6.084, 23.849], [9.762, 7.838, 19.705], [10.192, 2.582, 23.798], [3.925, 1.101, 17.701], [7.752, 6.078, 23.85], [2.493, 9.583, 23.852], [10.145, 7.834, 21.841], [8.896, 7.831, 23.428], [3.052, 4.826, 18.897], [6.309, 9.579, 22.328], [8.25, 4.35, 18.28], [8.897, 0.828, 23.43], [0.811, 9.359, 20.102], [7.423, 4.326, 22.038], [8.455, 7.707, 17.902], [3.573, 9.749, 19.464], [3.644, 0.83, 23.428], [4.896, 0.829, 21.843], [7.425, 0.826, 22.042], [4.789, 4.196, 19.775], [4.896, 7.828, 21.841], [3.644, 7.832, 23.425], [3.646, 4.331, 23.429], [10.185, 0.78, 19.738], [0.766, 6.083, 20.268], [6.271, 1.862, 13.206], [1.06, 6.084, 22.322], [7.196, 9.566, 18.144], [6.079, 2.679, 20.24], [6.31, 6.078, 22.327], [7.424, 7.83, 22.04], [4.896, 4.329, 21.845], [10.147, 0.83, 21.842], [2.93, 7.409, 18.849], [10.192, 6.083, 23.795], [2.545, 2.33, 14.526], [6.072, 9.612, 20.096], [0.73, 2.65, 20.2], [2.174, 7.834, 22.034], [2.175, 0.833, 22.036], [5.971, 7.805, 18.272], [6.309, 2.576, 22.328], [9.896, 0.272, 15.67], [1.057, 9.583, 22.322], [3.609, 2.51, 19.795], [4.883, 0.958, 19.622], [10.188, 9.583, 23.797], [1.06, 2.582, 22.324], [2.498, 2.583, 23.854], [0.628, 4.64, 18.181], [0.415, 9.446, 16.645], [8.681, 6.116, 19.997], [3.073, 3.312, 16.225], [4.934, 9.579, 23.795], [8.897, 4.327, 23.425], [4.94, 2.579, 23.802], [4.942, 6.083, 23.801], [7.745, 9.579, 23.86], [2.174, 4.332, 22.038], [4.312, 6.633, 15.76], [9.806, 4.24, 19.67], [10.146, 4.328, 21.839], [1.85, 9.282, 18.24], [4.795, 4.605, 15.941], [6.572, 9.314, 13.43], [5.035, 0.212, 12.88], [1.661, 7.231, 11.859], [3.09, 7.765, 15.386], [8.998, 9.064, 14.781], [4.022, 0.908, 14.906], [1.748, 6.017, 18.78], [5.856, 6.088, 20.212], [2.165, 2.737, 18.199], [3.331, 8.719, 13.877], [3.216, 9.185, 16.566], [8.49, 7.733, 12.492], [1.512, 7.095, 15.453], [4.426, 0.066, 16.388], [3.205, 7.829, 12.358], [8.871, 5.408, 15.63], [9.977, 7.295, 16.061], [9.042, 2.621, 15.889], [1.121, 0.742, 18.352], [5.976, 9.834, 16.492], [8.612, 0.435, 17.198]]}, "structure_after_r2SCAN": {"cell_angstrom": [10.5, 10.5, 29.0], "elements": "Si Si O O O O Si Si O Si Si Si O O Si O O O O O Si Si Si O Si Si O O Si Si O Si O O O O O Si Si O O O O O O O O O O O Si O Si O O O Si O O O Si O O O O O O O O Si Si O O O O O Hf Hf Hf O O O Hf O O O O O Hf O Hf O Hf O O O O Hf O O Hf O Hf Hf Hf O O Hf Hf O Hf O O O O O Hf O O O O O Hf Hf Hf O Hf O Hf O O O O O O Hf O O O O O Hf O Hf Gd O Gd O Ge O O Ge O Gd O O O O Ge Ge O Gd O O O O", "tags": "1110111010001000001010101001111100010000111001100100101001011110011001011121111112121222212121211222122211121122221211122121211222111122222211211111111111111111111111", "positions_angstrom": [[0.695, 8.032, 10.77], [8.188, 1.067, 9.13], [1.956, 5.684, 9.456], [2.651, 1.291, 7.136], [9.895, 7.178, 10.459], [0.355, 9.416, 11.517], [7.867, 9.226, 13.189], [8.625, 1.405, 6.026], [7.757, 3.999, 13.627], [2.862, 2.906, 7.066], [1.826, 6.92, 8.419], [10.411, 3.842, 5.976], [4.134, 6.547, 12.582], [6.499, 3.457, 7.3], [7.624, 4.631, 7.344], [4.256, 3.054, 6.145], [7.015, 5.874, 6.52], [8.949, 10.359, 5.604], [8.576, 10.465, 12.377], [7.37, 8.236, 5.478], [9.846, 0.17, 11.412], [3.783, 0.12, 7.173], [2.569, 4.26, 9.866], [3.461, 9.398, 6.142], [8.414, 7.021, 11.074], [7.291, 8.768, 8.684], [8.755, 1.414, 7.669], [6.454, 3.882, 15.927], [6.418, 3.453, 12.869], [7.68, 4.122, 10.308], [0.487, 1.71, 14.975], [3.804, 4.947, 12.58], [2.096, 7.242, 5.273], [6.136, 8.044, 7.794], [7.091, 1.838, 5.54], [2.66, 4.466, 13.624], [9.135, 4.276, 6.889], [0.604, 6.722, 5.76], [6.324, 7.329, 6.33], [3.176, 3.6, 8.525], [2.619, 1.911, 12.558], [2.153, 0.683, 10.268], [8.051, 2.532, 9.895], [7.843, 4.937, 8.907], [9.776, 2.42, 5.394], [7.456, 7.885, 10.052], [1.475, 8.205, 9.349], [1.421, 3.504, 6.559], [3.222, 7.095, 7.596], [6.423, 3.776, 11.274], [3.409, 7.758, 6.118], [8.639, 8.682, 7.725], [7.95, 4.221, 15.223], [4.869, 7.239, 5.609], [3.671, 9.153, 11.232], [10.0, 7.893, 5.495], [8.78, 8.806, 6.076], [4.74, 0.882, 10.778], [7.026, 10.352, 8.932], [5.134, 4.381, 13.395], [1.641, 1.846, 11.27], [8.256, 5.406, 11.217], [1.46, 3.257, 10.487], [5.224, 0.85, 6.949], [3.758, 9.966, 8.634], [0.154, 1.496, 11.839], [3.666, 4.469, 11.045], [0.204, 5.249, 5.14], [0.657, 6.54, 7.378], [3.619, 10.452, 10.162], [5.748, 2.313, 6.428], [9.37, 0.272, 9.888], [5.1, 5.06, 17.913], [5.912, 1.382, 18.251], [7.075, 2.961, 23.725], [8.208, 10.021, 19.515], [6.596, 6.433, 18.46], [7.247, 2.724, 17.511], [4.088, 8.409, 19.628], [0.033, 7.816, 18.06], [8.355, 2.656, 19.19], [1.825, 6.466, 23.719], [9.153, 8.198, 19.584], [9.516, 2.964, 23.668], [3.346, 1.37, 17.613], [7.077, 6.46, 23.72], [1.818, 9.965, 23.723], [9.47, 8.216, 21.712], [8.221, 8.213, 23.298], [2.443, 5.205, 18.82], [5.634, 9.961, 22.198], [7.678, 4.708, 18.188], [8.222, 1.21, 23.3], [0.191, 9.742, 19.989], [6.748, 4.708, 21.909], [7.887, 8.057, 17.8], [2.982, 10.106, 19.401], [2.968, 1.212, 23.298], [4.22, 1.211, 21.714], [6.75, 1.208, 21.912], [4.186, 4.556, 19.634], [4.221, 8.21, 21.711], [2.968, 8.214, 23.295], [2.971, 4.713, 23.3], [9.565, 1.142, 19.613], [0.132, 6.455, 20.149], [6.154, 1.954, 13.271], [0.385, 6.466, 22.192], [6.643, 9.907, 18.058], [5.451, 3.04, 20.128], [5.635, 6.46, 22.197], [6.749, 8.212, 21.91], [4.22, 4.711, 21.715], [9.472, 1.212, 21.712], [2.341, 7.78, 18.786], [9.517, 6.465, 23.665], [2.142, 2.577, 14.43], [5.461, 9.985, 19.995], [0.098, 3.026, 20.087], [1.498, 8.216, 21.904], [1.5, 1.215, 21.907], [5.413, 8.175, 18.188], [5.634, 2.958, 22.198], [9.432, 0.65, 15.637], [0.382, 9.965, 22.193], [3.012, 2.876, 19.626], [4.283, 1.318, 19.499], [9.513, 9.965, 23.668], [0.385, 2.964, 22.195], [1.823, 2.965, 23.724], [0.021, 5.032, 18.056], [-0.044, 9.818, 16.559], [8.059, 6.49, 19.885], [2.601, 3.569, 16.119], [4.259, 9.961, 23.666], [8.222, 4.709, 23.296], [4.265, 2.961, 23.672], [4.267, 6.465, 23.671], [7.07, 9.961, 23.731], [1.499, 4.714, 21.909], [3.919, 6.896, 15.757], [9.209, 4.614, 19.554], [9.471, 4.71, 21.71], [1.294, 9.656, 18.17], [4.363, 4.832, 15.722], [6.299, 9.349, 13.24], [4.795, 0.375, 12.903], [1.615, 7.24, 11.854], [2.675, 8.007, 15.387], [8.632, 9.438, 14.676], [3.583, 1.192, 14.834], [1.145, 6.394, 18.667], [5.226, 6.447, 20.078], [1.546, 3.109, 18.03], [3.068, 8.86, 13.847], [2.729, 9.464, 16.513], [8.346, 7.777, 12.538], [1.098, 7.335, 15.455], [3.92, 0.348, 16.328], [3.127, 7.931, 12.346], [8.497, 5.689, 15.56], [9.507, 7.632, 15.929], [8.696, 2.908, 15.966], [0.51, 1.108, 18.251], [5.497, 10.159, 16.358], [8.095, 0.757, 17.16]]}, "run_times": ["melt and quench of 2 cells with the learned potential PET-MAD, 64 runs (166 atoms): 2,104 to 4,694 s each on 4 vCPUs (AMD EPYC, Intel Xeon).", "r²SCAN relaxation in VASP, 128 runs (166 atoms): 551 to 18,823 s each on 16 vCPUs (AMD EPYC, Intel Xeon).", "HSE06 single point in VASP, 4 runs (166 atoms): 1,430 to 2,333 s each on 16 vCPUs (AMD EPYC, Intel Xeon)."]}